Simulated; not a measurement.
{"formula": "Li2ZnSiO4", "space_group": "P2_1/c", "property": "lattice thermal conductivity", "of": {"temperature_K": 600}, "method": {"name": "the phonons' Boltzmann equation with three-phonon, four-phonon and isotope scattering, and wave-like tunnelling between branches, on forces from r²SCAN", "program": "The DFT code, phono3py 4.13 and FourPhonon 1.3, with our own scripts for the force constants", "known_error": "In our test of r²SCAN near 300 K on 7 crystals with such strongly damped phonons, it was typically a factor of 1.4 from the measured value, and mostly too low."}, "notes": ["The crystal is taken as perfectly ordered, and any mixing of its elements on one kind of site, as in a solid solution, would usually lower the conductivity, and greatly if their masses differ widely.", "The conductivity is a mean over directions, for the perfect lattice as it is at 0 K, whether or not that survives to this temperature.", "The force constants were fitted to the forces in 70 randomly displaced supercells, with Born charges found by perturbation theory with r²SCAN.", "The strongest bonds set the cubic forces' share, which says little of a loosely held atom.", "The carriers' medians are weighted by the heat that each mode carries, and that of the free path needn't be the product of the other two. These medians follow whichever modes still carry the heat, so more scattering can raise them.", "Branches are counted from the lowest at each wavevector.", "The phonons' mesh has 135 wavevectors, and a listed mode's share of the heat is that of all its equivalent wavevectors together. The modes nearest Γ also stand for the longer waves that the mesh misses, so their shares, and those of the lowest frequencies, depend on the mesh.", "Tunnelling between branches is in the conductivity, and is left out of the shares of the heat and of the medians.", "Wavevectors q are in the reciprocal axes of the conventional cell.", "The remaining notes are on the crystal's structure and ground state.", "A real form can lie above another if it is made at high pressure or temperature. DFT can also misrank two forms, as r²SCAN puts rutile above anatase, and hcp Co above bcc.", "The gap in r²SCAN is typically 20 to 30% too narrow, by our tests."], "caution": "Some of these results are doubtful; see the notes after them.", "structure": {"cell": {"a": 5.023, "b": 10.603, "c": 7.97, "beta": 128.45}, "sites": [["Li", "4e", 0.0388, 0.0761, 0.2405], ["Li", "4e", 0.1843, 0.1634, 0.9944], ["Zn", "4e", 0.3099, 0.665, 0.0003], ["Si", "4e", 0.4345, 0.0874, 0.7471], ["O", "4e", 0.1075, 0.0893, 0.7466], ["O", "4e", 0.2443, 0.6604, 0.5388], ["O", "4e", 0.3252, 0.16, 0.5309], ["O", "4e", 0.4489, 0.0574, 0.2453]], "relaxed_in": "r²SCAN", "starting_structure": "a calculated one from the Materials Project"}, "values": {"conductivity_W_per_m_K": 4.5, "conductivity_by_axis_W_per_m_K": {"a": 4.8, "b": 4.1, "c": 4.7}, "isotopically_pure_conductivity_W_per_m_K": 4.6, "conductivity_in_100_nm_grains_W_per_m_K": 3.3, "conductivity_by_axis_within_one_100_nm_grain_W_per_m_K": {"a": 3.5, "b": 3.0, "c": 3.4}, "frequency_below_which_heat_is_carried_in_100_nm_grains_cm-1": {"50%": 75, "90%": 183}, "percent_of_heat_by_the_lowest_three_branches_in_100_nm_grains": 68, "lattice_thermal_diffusivity_mm2_per_s": 1.3, "isochoric_heat_capacity_MJ_per_m3_K": 3.55, "heat_carriers": {"median_free_path_nm": 37, "median_speed_km_per_s": 3.5, "median_lifetime_ps": 9.2, "percent_of_heat_capacity_that_carries_half_the_heat": 0.45}, "frequency_below_which_heat_is_carried_cm-1": {"50%": 65, "90%": 147}, "percent_of_heat_by_frequency_cm-1": {"0 to 50": 34, "50 to 75": 28, "75 to 100": 21, "100 to 125": 5, "125 to 150": 3, "150 to 175": 2, "175 to 200": 2, "200 to 225": 1, "over 225": 5}, "percent_of_heat_by_branch": {"1": 30, "2": 34, "3": 12, "4": 5, "5": 5, "6": 1, "7 to 96": 14}, "modes_that_carry_the_most_heat": [{"branch": 2, "at": "q = (0, 0, 1/5)", "equivalent_wavevectors": 2, "frequency_cm-1": 44, "speed_km_per_s": 4.0, "lifetime_ps": 31, "percent_of_heat": 4.1}, {"branch": 1, "at": "q = (0, 1/3, 0)", "equivalent_wavevectors": 2, "frequency_cm-1": 38, "speed_km_per_s": 3.5, "lifetime_ps": 28, "percent_of_heat": 3.6}, {"branch": 2, "at": "q = (1/9, 0, 0)", "equivalent_wavevectors": 2, "frequency_cm-1": 36, "speed_km_per_s": 3.7, "lifetime_ps": 31, "percent_of_heat": 3.6}, {"branch": 2, "at": "q = (0, 1/3, 0)", "equivalent_wavevectors": 2, "frequency_cm-1": 39, "speed_km_per_s": 3.7, "lifetime_ps": 25, "percent_of_heat": 3.6}, {"branch": 1, "at": "q = (0, 0, 1/5)", "equivalent_wavevectors": 2, "frequency_cm-1": 42, "speed_km_per_s": 3.9, "lifetime_ps": 28, "percent_of_heat": 3.5}, {"branch": 3, "at": "q = (1/9, 0, 0)", "equivalent_wavevectors": 2, "frequency_cm-1": 66, "speed_km_per_s": 6.6, "lifetime_ps": 9.3, "percent_of_heat": 3.3}, {"branch": 1, "at": "q = (1/9, 1/3, −1/5)", "equivalent_wavevectors": 4, "frequency_cm-1": 49, "speed_km_per_s": 3.6, "lifetime_ps": 16, "percent_of_heat": 3.3}, {"branch": 3, "at": "q = (1/9, 0, −1/5)", "equivalent_wavevectors": 2, "frequency_cm-1": 57, "speed_km_per_s": 6.1, "lifetime_ps": 11, "percent_of_heat": 3.1}], "heat_capacity_weighted_anharmonic_linewidth_percent_of_frequency": 4.2, "cubic_forces_at_classical_thermal_displacements_percent_of_harmonic": 22, "four_phonon_percent_of_heat_carrying_phonons_scattering": 10, "tunnelling_percent_of_conductivity": 14}, "ground_state": {"method": "r²SCAN", "program": "dft", "energy_above_hull_meV_per_atom": 6, "magnetic_order": "none"}, "notes_on_the_results": {"notes": ["The conductivity would be 10% higher without four-phonon scattering, and unchanged in the relaxation-time approximation.", "Our own correction for the longest sound waves, which phono3py's mesh samples poorly, gives 18% of the conductivity.", "The grains' walls are taken to scatter every phonon. The conductivity in grains includes 0.66 W/(m K) of tunnelling, which was calculated again with the walls' scattering added to the modes' widths. The values by axis within one grain include tunnelling.", "Tunnelling isn't calculated again for the mean values without four-phonon scattering and with one isotope of each element, but is held at 0.65 W/(m K).", "By the fitted force constants, the lowest optical mode at Γ is 89 cm⁻¹, with 44% of its kinetic energy on Zn, 34% on O and 15% on Si; and the lowest mode of the waves that double the cell, at q = (0, 1/2, 0), is 56 cm⁻¹, moving the atoms mostly along c, with 43% of its kinetic energy on Zn, 35% on O and 15% on Si. A mode can be low because its atoms are heavy, so these shares needn't show which atom is held most loosely.", "At 600 K its phonons are strongly damped. Heat then also shifts their frequencies, which is left out, and can change the value by a third or more.", "A separate calculation of its harmonic spectrum, by frozen waves, found no imaginary mode at its own wavevectors.", "The remaining notes are on the crystal's structure and ground state.", "The crystal lies 6 meV per atom above another structure of this formula, one from OQMD in space group Pc."]}, "run_times": {"this_property": ["Drawing of randomly displaced supercells: 4 s on 4 vCPUs (AMD EPYC).", "r²SCAN single point, 66 runs: from 4 s (160 atoms, 1 k-point) to 21 s (160 atoms, 6 k-points) on 16 vCPUs (AMD EPYC), summing to 11 min.", "r²SCAN single point, 8 runs: from 18 s to 25 s (both of those: 96 atoms, 2 k-points) on 4 vCPUs (Intel Xeon), summing to 2.9 min.", "r²SCAN DFPT permittivity and Born charges with their ground state (32 atoms, 36 k-points, further k-points of its own for the field's response): 14 s on 16 vCPUs (AMD EPYC).", "phono3py and FourPhonon, phonon Boltzmann transport with three-phonon scattering and randomly sampled four-phonon processes, after a fit of force constants to given forces (32 atoms, 135 three-phonon q-points): 9.9 min on 16 vCPUs (AMD EPYC).", "Together these used 6.0 vCPU-hours."]}}